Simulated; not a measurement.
{"title": "Dissociative adsorption, on bare Si(100), with buckled dimers (p(2×2)): Zr(NMe₂)₄ dissociates at its bond to NMe₂", "sort": "dissociative adsorption", "process": "Steps of this sort occur in chemical vapour and atomic layer deposition. These molecules and this surface are one of many combinations that were calculated for comparison, and need not be a working process.", "equation": "Zr(NMe₂)₄ → Zr(NMe₂)₃* + NMe₂*", "notation": "A star marks what is bound to the surface. NMe₂ is dimethylamido.", "surface": "bare Si(100), with buckled dimers (p(2×2))", "molecules": ["Zr(NMe₂)₄, tetrakis(dimethylamido)zirconium (TDMAZ)"], "series": [{"series": "on several surfaces: Zr(NMe₂)₄ dissociates at its bond to NMe₂", "what_changes": "the surface", "here": "bare Si(100), with buckled dimers (p(2×2))"}, {"series": "on bare Si(100), with buckled dimers (p(2×2)): M(NMe₂)₄ dissociates at its bond to NMe₂", "what_changes": "the central atom M", "here": "Zr"}, {"series": "on bare Si(100), with buckled dimers (p(2×2)): ZrL₄ dissociates at its bond to L", "what_changes": "the ligand L", "here": "NMe₂"}, {"series": "on bare Si(100), with buckled dimers (p(2×2)): a precursor of Zr dissociates at its bond to NMe₂", "what_changes": "the rest of the precursor", "here": "Zr(NMe₂)₄"}], "method": {"slab": "The slab was cut from the bulk crystal, with 7 atomic layers and an H-capped back. The lowest 2 layers and their H are held. The cell has r²SCAN+rVV10's own lattice constants. The p(2×2) buckling stands in for the real face's closely related c(4×2). For this record DFT relaxed all but the 32 held atoms of the slab's 72 (Si₅₆H₁₆), in a periodic cell of 10.87 by 10.87 Å at 90° (1.18 nm²) that is 27.5 Å high. Any DFT that went into making the slab beforehand, as for its lattice constants, was done in our DFT code, another plane-wave PAW code.", "dft": "Plane-wave PAW DFT in VASP 6.6.1, with a cutoff of 500 eV, a 2×2 mesh of k-points shifted from Γ by 0.5 and 0.5 of a step, Gaussian smearing of 0.01 eV and a dipole correction. Each gas is one molecule in a box, at the same cutoff. The PAW datasets are VASP's C_GW_new, H_GW, N_GW_new, Si and Zr_sv_GW, whose projectors are applied in real space on slabs. Structures were converged on r²SCAN+rVV10's own forces, to 0.03 eV/Å unless a doubt says otherwise, by our optimiser, in which a learned potential only chooses the next point. Each energy is then a single point from a fresh start, with its total moment held at a whole number. Where a closed shell on a slab had orbitals that polarise easily, or a narrow gap, a start with opposed moments was tried too, and a triplet if that won, if the gap was narrow or, in r²SCAN+rVV10, if one atom had filled and empty levels close together. A molecule with a small gap was tried at other total moments. Other methods began from r²SCAN+rVV10's moments, and on a slab kept an open shell's total. The lowest state is given, and that search can miss a lower one. The values in HSE06-D3(BJ), rev-vdW-DF2 and RPBE are such single points on r²SCAN+rVV10's structures, and not those methods' own minima or saddles. RPBE has no dispersion term, so can put a state that dispersion binds, as it does a large adsorbed molecule, far too high. Short launches in RPBE start each run, seed its spins, and print the charges of r²SCAN+rVV10's orbitals, which they then hold still. Their energies and forces, of which VASP can warn, aren't used.", "search": "Paths were searched with the potential PET-MAD (PET-MAD-S 1.6, learned from r²SCAN without spin), with D3(BJ) added. From 8 choices of reacting atoms it relaxed 224 poses with the bonds half made, tried to climb from 32 of them to saddles, and drove the bonds from 20 other starts, and found 11 paths, repeats included. The choices were of these sorts: with the molecule's Zr brought to a Si atom bonded to three Si, and its N to a Si atom bonded to three Si, across the bond between those; with the molecule's Zr brought to a Si atom bonded to three Si, and its N to a Si atom bonded to three Si. A second learned potential made 175 further searches for saddles and relaxed 200 poses of the adsorbed gas. One of the lowest paths was then tried in DFT. Each saddle has a negative curvature in DFT, and was followed down on both sides. A lower path, or another reaction altogether, may exist. Any barrier between the gas and the path's start wasn't searched for in DFT.", "zero_point_terms": "They are harmonic, from the vibrations of 19 atoms at and around the reacting bonds, with all the others held. Each is for r²SCAN+rVV10's own states, and needn't suit a method whose value is between others. None is given for a value whose free molecule isn't wholly among those atoms. DFT's are from central differences of 0.03 Å, which soften the turning of an X–H, so that a free H₂'s or HF's reads up to about 200i cm⁻¹. "}, "known_errors": ["This sort of step missed our check against measurements. Against 2 measured activation energies of water's and methanol's sticking on Si(001), with zero-point terms added, r²SCAN+rVV10 was off by 0.45 eV on average (123% of their mean size), and too low in each. On the same structures the error was 0.27 eV (74%) in HSE06-D3(BJ), 0.33 eV (92%) in rev-vdW-DF2, 0.15 eV (40%) in RPBE. An apparent activation energy of sticking is only a rough measure of the saddle's energy from the gas. No precursor was checked. These checks, and any counts of repeated searches, are from calculations in our DFT code, another code. On our DFT code's structures for 81 cases, VASP's barriers and energies differed from that code's by a mean 0.016 eV in r²SCAN+rVV10 (1.4% of their mean size), by 0.009 eV or less in HSE06-D3(BJ) and RPBE (under 1%), and by 0.031 eV in rev-vdW-DF2 (3%). In the 38 quickest of 64 cases that were repeated whole, r²SCAN+rVV10's values differed by a median 0.013 eV (1%). But three of those searches ended with another path or site, and had values up to fourfold, or 1.5 eV, apart.", "In 97 random steps of this kind, searched with one potential, a second search with twice the tries found a path more than 0.1 eV lower, or one with no barrier, in 16, where barriers averaged 0.9 eV. Three slower ones hadn't ended, and neither search can find a mechanism that wasn't among its routes.", "In our DFT code, a finer k-mesh moved barriers and reaction energies by under 0.01 eV on average (under 1%), and by 0.17 eV at most.", "Energies are electronic ones, extrapolated to no smearing, with no zero-point, thermal or entropy terms and no spin–orbit coupling. They hold for this slab and coverage, and the slab's size wasn't varied for this case."], "doubts": ["Some of these results are doubtful; see the notes after them."], "reacting_bonds": {"site_and_mechanism": "with the molecule's Zr brought to a Si atom bonded to three Si, and its N to a Si atom bonded to three Si, across the bond between those", "bonds_to_form": ["Zr73–Si50", "N84–Si53"], "bonds_to_break": ["Zr73–N84"], "bonds_free_to_break_or_stay": ["Si50–Si53"]}, "outcome": "One saddle was found on the path.", "values": [{"quantity": "barrier", "definition": "The energy of the saddle less that of the path's start.", "eV": {"r²SCAN+rVV10": 0.42, "HSE06-D3(BJ)": 0.28, "rev-vdW-DF2": 0.44, "RPBE": 0.48}, "agreement": "The slab's 3 methods with dispersion span 0.16 eV, or 38% of r²SCAN+rVV10's value.", "zero_point_term_to_add_eV": {"r²SCAN+rVV10": -0.02}}, {"quantity": "saddle's energy from the gas", "definition": "The energy of the saddle less that of the reactants apart. It's negative where the saddle lies below the gas's level.", "eV": {"r²SCAN+rVV10": -4.07, "HSE06-D3(BJ)": -4.27, "rev-vdW-DF2": -3.64, "RPBE": -1.15}, "agreement": "The slab's 3 methods with dispersion agree on the sign, and span 0.63 eV, or 15% of r²SCAN+rVV10's value. RPBE, without dispersion, has the same sign as r²SCAN+rVV10."}, {"quantity": "reverse barrier", "definition": "The energy of the saddle less that of the path's end.", "eV": {"r²SCAN+rVV10": 0.21, "HSE06-D3(BJ)": 0.25, "rev-vdW-DF2": 0.22, "RPBE": 0.18}, "agreement": "The slab's 3 methods with dispersion span 0.04 eV, or 19% of r²SCAN+rVV10's value.", "zero_point_term_to_add_eV": {"r²SCAN+rVV10": 0.0}}, {"quantity": "adsorption energy", "definition": "The energy of the path's start less that of the reactants apart. It's negative where the gas binds. In that state Si53–N84 formed already, though none of the step's bonds has parted. Only places near the reacting sites were searched.", "eV": {"r²SCAN+rVV10": -4.49, "HSE06-D3(BJ)": -4.55, "rev-vdW-DF2": -4.08, "RPBE": -1.62}, "agreement": "The slab's 3 methods with dispersion agree on the sign, and span 0.47 eV, or 10% of r²SCAN+rVV10's value. RPBE, without dispersion, has the same sign as r²SCAN+rVV10."}, {"quantity": "reaction energy", "definition": "The energy of the path's end less that of the reactants apart. It's negative where the step releases energy. The product is the minimum in which this path ends, and may not be the lowest.", "eV": {"r²SCAN+rVV10": -4.28, "HSE06-D3(BJ)": -4.52, "rev-vdW-DF2": -3.86, "RPBE": -1.32}, "agreement": "The slab's 3 methods with dispersion agree on the sign, and span 0.66 eV, or 15% of r²SCAN+rVV10's value. RPBE, without dispersion, has the same sign as r²SCAN+rVV10."}, {"quantity": "reaction energy to the lowest product found", "definition": "The same equation's energy, to the lowest product of a separate search over sites and conformers, which a learned potential proposed and DFT relaxed. No path to that product was calculated. This case's series take this value. Its route or site, before it relaxed: with the molecule's Zr brought to a Si atom bonded to three Si, and its N to a Si atom bonded to three Si. In it Si49 is bonded to N75, Si41, Si48 and Si52; Si50 is bonded to Si41, Si42, Si53 and Zr73; N75 is bonded to C74, C76 and Si49.", "eV": {"r²SCAN+rVV10": -5.42, "HSE06-D3(BJ)": -5.59, "rev-vdW-DF2": -4.93, "RPBE": -2.36}, "agreement": "The slab's 3 methods with dispersion agree on the sign, and span 0.66 eV, or 12% of r²SCAN+rVV10's value. RPBE, without dispersion, has the same sign as r²SCAN+rVV10."}], "notes": ["The first search's path had its top at -4.07 eV from the reactants apart in r²SCAN+rVV10, and a saddle at which none of the step's bonds was clearly changing. So the search was repeated from another seed. That gave a path whose saddles and end reach -4.07 eV, and whose last energy, with any further reactions, is -4.28 eV. It was less sound or not clearly better, so this record gives the first. The first's last energy is -4.28 eV.", "No rate is given, since the barrier or the vibrations that were calculated don't support one.", "HSE06-D3(BJ)'s exact exchange is on VASP's coarser grid (PRECFOCK = Fast). "], "states": {"about": "All of these are r²SCAN+rVV10's, unless a key names another method. An atom's number is its place in the cell, and a bonded neighbour is any atom within about 1.3 times the sum of the covalent radii, which at a saddle can be a mere contact. Energies count from the surface before the step, with any arriving gas far away. An imaginary wavenumber is from DFT's curvature along a direction that the optimiser's model gave, so its size is roughly a lower limit. A slab's gap and edges are those of the whole thin slab at its k-points, surface states and underside included, so they aren't the material's own. Those points omit Γ, so they can overstate even the slab's gap, and serve only to compare states. Where a molecule has no bound empty level, its LUMO is a state of its box. The dipole is the whole cell's, and is positive where its positive end is on top. Bader's charges are left out where their basins were doubtful, and on a slab with covalent bonds between like atoms, where their signs can mislead. Hirshfeld's are on another scale, and are usually several times smaller. ", "in_order": [{"state": "the surface before the step", "is": "a minimum", "lengths_Å": {"Si50–Si53": 2.34}, "bonded_neighbours_Å": {"Si50": "Si53 2.34, Si42 2.38, Si41 2.38", "Si53": "Si44 2.33, Si45 2.33, Si50 2.34"}, "hirshfeld_charges_e": {"Si50": -0.08, "Si53": 0.1}, "gap_eV": {"r²SCAN+rVV10": 0.44, "HSE06-D3(BJ)": 0.8}, "band_edges_from_the_vacuum_eV": {"r²SCAN+rVV10": {"highest_filled": -5.35, "lowest_empty": -4.9}, "HSE06-D3(BJ)": {"highest_filled": -5.5, "lowest_empty": -4.7}}, "dipole_e_Å": -0.22}, {"state": "the arriving gas", "is": "a molecule of ZrC₈H₂₄N₄", "lengths_Å": {"Zr73–N84": 2.06}, "bonded_neighbours_Å": {"Zr73": "N93 2.06, N75 2.06, N102 2.06, N84 2.06", "N84": "C83 1.44, C85 1.45, Zr73 2.06"}, "hirshfeld_charges_e": {"N84": -0.27}, "homo_lumo_gap_eV": {"r²SCAN+rVV10": 4.11, "HSE06-D3(BJ)": 4.74}}, {"state": "the path's start", "is": "a minimum", "energy_eV": -4.49, "lengths_Å": {"Zr73–Si50": 3.02, "N84–Si53": 1.84, "Zr73–N84": 2.38, "Si50–Si53": 2.4}, "bonded_neighbours_Å": {"Si50": "Si42 2.37, Si41 2.37, Si53 2.40, Zr73 3.02", "Si53": "N84 1.84, Si45 2.34, Si44 2.37, Si50 2.40", "Zr73": "N93 2.07, N102 2.07, N75 2.38, N84 2.38, Si50 3.02, Si54 3.04", "N84": "C83 1.48, C85 1.48, Si53 1.84, Zr73 2.38"}, "hirshfeld_charges_e": {"Si50": -0.12, "Si53": 0.09, "N84": -0.17}, "gap_eV": {"r²SCAN+rVV10": 0.68, "HSE06-D3(BJ)": 1.04}, "dipole_e_Å": 0.72, "other_bonds_since_the_reactants": "Si54–Zr73 and Si55–N75 formed"}, {"state": "the saddle", "is": "a saddle", "energy_eV": -4.07, "lengths_Å": {"Zr73–Si50": 2.69, "N84–Si53": 1.77, "Zr73–N84": 3.5, "Si50–Si53": 2.41}, "angles_deg": {"N84–Zr73–Si50": 63, "Si53–Si50–Zr73": 95, "Zr73–N84–Si53": 85, "Si50–Si53–N84": 105}, "bonded_neighbours_Å": {"Si50": "Si41 2.33, Si42 2.39, Si53 2.41, Zr73 2.69", "Si53": "N84 1.77, Si45 2.35, Si44 2.38, Si50 2.41", "Zr73": "N102 2.02, N93 2.03, N75 2.29, Si50 2.69, Si42 3.30", "N84": "C85 1.46, C83 1.46, Si53 1.77"}, "hirshfeld_charges_e": {"Si50": -0.14, "Si53": 0.12, "N84": -0.17}, "gap_eV": {"r²SCAN+rVV10": 0.66, "HSE06-D3(BJ)": 1.03}, "dipole_e_Å": 0.82, "other_bonds_since_the_reactants": "Si42–Zr73 and Si55–N75 formed"}, {"state": "the path's end", "is": "a minimum", "energy_eV": -4.28, "lengths_Å": {"Zr73–Si50": 2.69, "N84–Si53": 1.75, "Zr73–N84": 4.38, "Si50–Si53": 2.41}, "bonded_neighbours_Å": {"Si50": "Si41 2.35, Si42 2.40, Si53 2.41, Zr73 2.69", "Si53": "N84 1.75, Si45 2.36, Si44 2.37, Si50 2.41", "Zr73": "N102 2.01, N93 2.02, N75 2.28, Si50 2.69, Si42 3.17, C76 2.74, C103 2.80", "N84": "C83 1.45, C85 1.45, Si53 1.75"}, "hirshfeld_charges_e": {"Si50": -0.13, "Si53": 0.13, "N84": -0.17}, "gap_eV": {"r²SCAN+rVV10": 0.61, "HSE06-D3(BJ)": 0.99}, "dipole_e_Å": 0.82, "other_bonds_since_the_reactants": "Si42–Zr73 and Si55–N75 formed"}]}, "structures": {"about": "Positions in Å of the reacting groups and the atoms that hold them, with the vacuum along +z. The slab is periodic in its plane, so two bonded atoms may be printed a cell apart. The minima and saddles are r²SCAN+rVV10's.", "the path's start": "Si41 4.24 6.82 13.79; Si42 6.87 9.40 13.64; Si44 6.67 4.11 13.78; Si45 9.44 6.91 13.64; Si50 5.99 7.75 15.09; Si53 7.63 6.01 14.81; Si54 10.32 8.55 15.10; Si55 8.68 10.29 14.82; Zr73 8.13 8.16 17.18; C74 9.14 11.16 17.41; N75 8.14 10.46 16.57; C76 6.84 11.15 16.72; H77 9.20 12.22 17.13; H78 8.86 11.09 18.47; H79 10.13 10.72 17.27; H80 6.56 11.19 17.78; H81 6.06 10.61 16.18; H82 6.89 12.17 16.33; C83 9.46 5.18 16.74; N84 8.16 5.86 16.57; C85 7.16 5.17 17.41; H86 9.40 4.14 16.37; H87 10.24 5.70 16.19; H88 9.73 5.15 17.80; H89 7.42 5.26 18.47; H90 7.10 4.11 17.15; H91 6.16 5.60 17.25; C92 10.93 8.10 18.67; N93 9.50 7.81 18.68; C94 9.19 7.07 19.89; H95 11.21 8.68 17.80; H96 11.53 7.17 18.64; H97 11.22 8.64 19.58; H98 8.13 6.84 19.95; H99 9.76 6.12 19.93; H100 9.48 7.64 20.79; C101 7.00 9.28 19.85; N102 6.72 8.51 18.65; C103 5.30 8.18 18.63; H104 8.05 9.54 19.92; H105 6.41 10.21 19.87; H106 6.72 8.71 20.76; H107 5.04 7.56 17.77; H108 5.02 7.65 19.55; H109 4.68 9.09 18.58", "the saddle": "Si41 4.15 6.75 13.69; Si42 6.88 9.39 13.74; Si44 6.68 4.12 13.78; Si45 9.48 6.92 13.73; Si50 5.91 7.59 14.98; Si53 7.68 5.96 14.90; Si54 10.44 8.50 15.22; Si55 8.82 10.26 14.87; Zr73 6.96 9.00 17.02; C74 9.38 10.99 17.56; N75 8.29 10.81 16.58; C76 7.50 12.05 16.50; H77 9.98 11.87 17.32; H78 8.95 11.12 18.57; H79 10.04 10.12 17.56; H80 7.11 12.32 17.48; H81 6.66 11.93 15.81; H82 8.13 12.88 16.14; C83 9.45 5.11 16.82; N84 8.15 5.73 16.59; C85 7.15 5.18 17.49; H86 9.45 4.03 16.59; H87 10.22 5.58 16.21; H88 9.74 5.22 17.88; H89 7.44 5.37 18.53; H90 7.02 4.09 17.36; H91 6.17 5.65 17.32; C92 8.85 7.84 19.05; N93 7.46 8.20 18.82; C94 6.63 7.92 19.97; H95 9.45 7.94 18.13; H96 8.94 6.80 19.38; H97 9.31 8.48 19.83; H98 5.59 8.16 19.76; H99 6.68 6.86 20.25; H100 6.95 8.51 20.85; C101 5.34 10.79 18.78; N102 5.28 9.96 17.58; C103 3.95 10.04 16.99; H104 6.34 10.73 19.25; H105 5.13 11.84 18.54; H106 4.61 10.45 19.53; H107 3.91 9.47 16.06; H108 3.19 9.64 17.67; H109 3.69 11.09 16.77", "the path's end": "Si41 4.18 6.78 13.71; Si42 6.88 9.39 13.71; Si44 6.69 4.14 13.73; Si45 9.49 6.92 13.76; Si50 5.98 7.57 15.00; Si53 7.72 5.91 14.93; Si54 10.45 8.53 15.24; Si55 8.79 10.26 14.87; Zr73 6.30 9.52 16.82; C74 9.19 10.96 17.59; N75 8.17 10.80 16.54; C76 7.35 12.02 16.46; H77 9.80 11.85 17.39; H78 8.70 11.07 18.57; H79 9.84 10.09 17.61; H80 6.98 12.31 17.45; H81 6.50 11.89 15.77; H82 7.92 12.87 16.05; C83 9.45 5.02 16.92; N84 8.14 5.55 16.59; C85 7.11 5.06 17.48; H86 9.50 3.92 16.86; H87 10.21 5.42 16.24; H88 9.73 5.31 17.94; H89 7.41 5.22 18.53; H90 6.90 3.98 17.36; H91 6.17 5.59 17.31; C92 8.13 8.09 18.71; N93 6.81 8.69 18.60; C94 6.10 8.66 19.86; H95 8.63 8.03 17.74; H96 8.06 7.06 19.09; H97 8.77 8.66 19.40; H98 5.13 9.16 19.76; H99 5.93 7.63 20.20; H100 6.67 9.17 20.65; C101 3.95 11.60 17.69; N102 4.52 10.35 17.27; C103 3.56 9.25 17.35; H104 4.67 12.42 17.58; H105 3.07 11.87 17.08; H106 3.62 11.55 18.74; H107 4.04 8.29 17.12; H108 3.12 9.18 18.36; H109 2.75 9.37 16.62"}, "notes_on_the_results": {"doubts": ["In the saddle the molecule comes within 2.5 Å of its periodic image, so the values are those of a crowded layer.", "At the saddle none of the step's own bonds is clearly forming or breaking: each is either well beyond a bond's length or little changed by the unstable mode, in which H109 moves most. So it's either a very loose saddle or that of another motion on the way, such as a group's turning. Values that rest on it are this path's, and a better path may lie lower."]}, "run_times": ["search for the step's paths with the learned potential PET-MAD and D3(BJ), 2 runs (109 atoms): 6,251 to 8,036 s each on 16 vCPUs (AMD EPYC).", "first guesses at the step's saddles with the learned potential PET-MAD and D3(BJ), 2 runs (109 atoms): 440 to 535 s each on 16 vCPUs (AMD EPYC, Intel Xeon).", "searches for saddles and their ends with a learned potential, and not DFT, 6 runs (109 atoms): 29 to 502 s each on one shared H100.", "turning groups about their bonds, with no energies, 2 runs: 2 to 4 s each on 4 vCPUs (AMD EPYC).", "relaxations with a learned potential, and not DFT, 3 runs (109 atoms): 55 to 90 s each on one shared H100.", "checks of the proposed structures with the learned potential PET-MAD and D3(BJ), 3 runs (109 atoms): 27 to 351 s each on 8 vCPUs (AMD EPYC).", "r²SCAN+rVV10 relaxation in VASP, with the learned potential PET-MAD choosing the steps, 11 runs (72 to 109 atoms): 320 to 4,029 s each on 32 vCPUs (AMD EPYC, Intel Xeon).", "r²SCAN+rVV10 single point in VASP, after a rough start in RPBE, 17 runs (72 to 109 atoms): 548 to 3,108 s each on 32 vCPUs (AMD EPYC, Intel Xeon).", "r²SCAN+rVV10 relaxation of a molecule in VASP, with the learned potential PET-MAD choosing the steps, 3 runs (37 atoms): 1,637 to 2,832 s each on 8 vCPUs (AMD EPYC, Intel Xeon).", "r²SCAN+rVV10 single point of a molecule in VASP, after a rough start in RPBE (37 atoms): 301 s on 8 vCPUs (Intel Xeon).", "r²SCAN+rVV10 search for saddles and their ends in VASP, with the learned potential PET-MAD choosing the steps, 2 runs (109 atoms): 7,410 to 35,813 s each on 32 vCPUs (AMD EPYC).", "search for the lowest product with the learned potential PET-MAD and D3(BJ) (109 atoms): 589 s on 16 vCPUs (AMD EPYC).", "rev-vdW-DF2 single point in VASP, after a rough start in RPBE, 8 runs (72 to 109 atoms): 830 to 1,168 s each on 16 vCPUs (AMD EPYC, Intel Xeon).", "RPBE single point in VASP, after a rough start in RPBE, 8 runs (72 to 109 atoms): 518 to 937 s each on 16 vCPUs (AMD EPYC, Intel Xeon).", "HSE06-D3(BJ) single point in VASP, after a rough start in RPBE, 8 runs (72 to 109 atoms): 1,452 to 9,118 s each on 32 vCPUs (AMD EPYC, Intel Xeon).", "rev-vdW-DF2 single point of a molecule in VASP, after a rough start in RPBE (37 atoms): 6,648 s on 8 vCPUs (AMD EPYC).", "RPBE single point of a molecule in VASP, after a rough start in RPBE (37 atoms): 1,437 s on 8 vCPUs (AMD EPYC).", "HSE06-D3(BJ) single point of a molecule in VASP, after a rough start in RPBE (37 atoms): 253 s on 8 vCPUs (AMD EPYC).", "r²SCAN+rVV10 force constants by finite differences in VASP, 7 runs (72 to 109 atoms): 1,862 to 18,529 s each on 32 vCPUs (AMD EPYC, Intel Xeon).", "r²SCAN+rVV10 force constants by finite differences in VASP, 2 runs (37 atoms): 10,023 to 15,279 s each on 8 vCPUs (AMD EPYC)."]}